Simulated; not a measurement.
{"formula": "GeSe", "space_group": "Pnma", "property": "a dopant's or impurity's charge states, levels and formation energy", "of": {"defect": "Ti on Ge's site"}, "series": ["Guests on Ge's site in GeSe (Pnma)", "Ti on Ge's site in different crystals"], "results": {"r²SCAN+rVV10": {"method": {"name": "r²SCAN+rVV10 supercell at one k-point, searched from several starting structures in PBEsol, corrected for its size, and set against HSE06's band edges, with the energies of the states that are stable or nearly so from a larger supercell of 96 atoms at four k-points", "program": "VASP 6.6.1 for the supercells and the alignment of the band edges, and our DFT code for the host's permittivities, gap in HSE06 and competing phases, with our own scripts for the search, the relaxations and the size correction", "known_error": "As it's run here, against 45 measured levels of 3d metals on a site (19 in Si or Ge), this method was 0.21 eV off on average, or 17% of the gap (101% at worst), and mostly too high, where guessing mid-gap is 24% off. Any that it didn't find in the gap (8) count as at its edge. That missed our pass mark, since it often mistook the change from one guest to another. As it's run here, 30 levels of 3d metals were 0.19 eV from measured ones on average, or 22% of their mean depth, and mostly too high. Any that it didn't find in the gap (1) count as at its edge. The tests of the method as it's run here weren't blind: the calculation, and our rules for which values count, were refined after results on those cases had been seen, though nothing was fitted to them. With earlier builds and no larger supercell, a blind test passed our mark on 28 levels of Ti to Cu, nearly all in tetrahedral semiconductors, whose depths were 0.18 eV from measured ones on average (21% of the mean depth), though both in gaps of over 3.5 eV were 0.8 eV too high. Formation energies were checked only for 8 interstitial 3d metals in Si, and were 0.43 eV (16%) from measured ones on average, and mostly too low.", "formation_energies": "They are VASP's, all lowered by 0.05 eV, which is our DFT code's difference from it on single points at a charge of 0, each with its own elements. That is because VASP's PAW files here are lighter."}, "values": {"host_band_gap_in_HSE06_eV": 1.36, "stable_charges": [2, 1, 0, -1, -2], "further_charges_may_be_stable": true, "transition_levels": [{"charges": "+2/+1", "above_valence_band_eV": 0.18, "below_conduction_band_eV": 1.17}, {"charges": "+1/0", "above_valence_band_eV": 0.63, "below_conduction_band_eV": 0.73}, {"charges": "0/-1", "above_valence_band_eV": 1.17, "below_conduction_band_eV": 0.19}, {"charges": "-1/-2", "above_valence_band_eV": 1.24, "below_conduction_band_eV": 0.11}], "formation_energy_with_fermi_level_at_valence_band_top_eV": {"+2": 1.28, "+1": 1.46, "0": 2.09, "-1": 3.26, "-2": 4.5, "-3": 6.34}, "formation_energy_with_fermi_level_in_mid_gap_eV": 2.09, "growth_for_these_energies": {"favours_the_defect": "most", "chemical_potentials_from_elements_at_0_K_eV": {"Ti": -3.03, "Ge": 0.0}, "in_equilibrium_with": ["the phases into which the crystal would decompose, in its place", "solid GeSe₂ from the Materials Project", "solid TiSe₂ from the Materials Project"]}, "unpaired_electrons": {"+2": 0, "+1": 1, "0": 2, "-1": null, "-2": 2}}, "bader_charges": {"method": "Bader's partition of r²SCAN+rVV10's density in our DFT code, on VASP's structures and spins, in units of e. They are usually much smaller than formal charges.", "by_the_cell's_charge": {"+2": {"guest": 1.67, "atom_that_it_replaces": 0.69, "nearest_neighbours": [{"element": "Se", "count": 5, "mean_charge": -0.73, "in_the_perfect_crystal": -0.69}]}, "+1": {"guest": 1.54, "atom_that_it_replaces": 0.69, "nearest_neighbours": [{"element": "Ge", "count": 1, "mean_charge": 0.58, "in_the_perfect_crystal": 0.69}, {"element": "Se", "count": 4, "mean_charge": -0.77, "in_the_perfect_crystal": -0.69}]}, "0": {"guest": 1.36, "atom_that_it_replaces": 0.69, "nearest_neighbours": [{"element": "Ge", "count": 2, "mean_charge": 0.56, "in_the_perfect_crystal": 0.69}, {"element": "Se", "count": 4, "mean_charge": -0.8, "in_the_perfect_crystal": -0.69}]}, "−1": {"guest": 1.26, "atom_that_it_replaces": 0.69, "nearest_neighbours": [{"element": "Ge", "count": 2, "mean_charge": 0.47, "in_the_perfect_crystal": 0.69}, {"element": "Se", "count": 4, "mean_charge": -0.81, "in_the_perfect_crystal": -0.69}]}, "−2": {"guest": 1.32, "atom_that_it_replaces": 0.69, "nearest_neighbours": [{"element": "Ge", "count": 2, "mean_charge": 0.25, "in_the_perfect_crystal": 0.69}, {"element": "Se", "count": 4, "mean_charge": -0.82, "in_the_perfect_crystal": -0.69}]}}}, "second_code": {"method": "Our DFT code repeated the stable states in r²SCAN+rVV10 as single points on VASP's structures and spins, with its own PAW files and its own energies of the elements. It then searched each for a lower electronic state, with the spin free and the atoms held. The structures, the band edges, any change in a larger supercell and any hydrogen-like estimate are taken from the first calculation, so those aren't checked.", "levels_above_valence_band": {"(+2/+1)": {"VASP_eV": 0.18, "dft_eV": 0.15, "difference_as_percent_of_the_gap": -2.7}, "(+1/0)": {"VASP_eV": 0.63, "dft_eV": 0.63, "difference_as_percent_of_the_gap": 0.0}, "(0/−1)": {"VASP_eV": 1.17, "dft_eV": 1.2, "difference_as_percent_of_the_gap": 1.9}, "(−1/−2)": {"VASP_eV": 1.24, "dft_eV": 1.26, "difference_as_percent_of_the_gap": 1.2}}, "formation_energy_from_the_elements_in_mid_gap": {"VASP_eV": -0.9, "dft_eV": -0.95, "difference_as_percent": -5.1}, "search_by_charge": {"+2": "It found no state more than 0.05 eV lower.", "+1": "It found no state more than 0.05 eV lower.", "0": "It found no state more than 0.05 eV lower.", "−1": "It found no state more than 0.05 eV lower.", "−2": "It found no state more than 0.05 eV lower."}}, "g0w0": {"method": "Our DFT code ran G₀W₀ from r²SCAN, without spin–orbit coupling, on the host's own cell, with a k-mesh of 4×3×2, and on the defect's closed shells, with the supercell's 48 sites and one k-point. A closed shell's quasiparticle gives the level with the atoms held, and our own code corrects that for the cell's size, taking its charge as a point. VASP's energy of the relaxation that follows is added where an electron leaves, and subtracted where one arrives. A level that takes several electrons at once is the mean of its steps. These levels weren't converged in the cell's size or checked against measurements, and a d or f level can depend strongly on the functional from which G₀W₀ starts.", "host's_gap_eV": 1.49, "levels": {"(+2/+1)": {"r²SCAN+rVV10's_level_as_percent_of_HSE06's_gap": 13, "G₀W₀'s_level_above_its_valence_band_eV": 0.3, "as_percent_of_its_gap": 20, "steps": [{"from_charge": 2, "to_charge": 1, "G₀W₀'s_level_with_the_atoms_held_eV": 0.55, "r²SCAN+rVV10's_relaxation_energy_eV": 0.37, "change_in_a_larger_supercell_eV": 0.12}]}}}}, "HSE06": {"method": {"name": "HSE06 supercell at one k-point, with the atoms relaxed from where r²SCAN+rVV10 left them after a search in PBEsol, and corrected for its size, with r²SCAN+rVV10's changes of energy in a larger supercell of 96 atoms at four k-points", "program": "Our DFT code, after the semilocal runs in VASP 6.6.1, with our own scripts for the search, the relaxations and the size correction", "known_error": "As it's run here, against 45 measured levels of 3d metals on a site (19 in Si or Ge), this method was 0.18 eV off on average, or 16% of the gap (101% at worst), where guessing mid-gap is 24% off. Any that it didn't find in the gap (7) count as at its edge. That missed our pass mark, since it often mistook the change from one guest to another. As it's run here, 30 levels of 3d metals were 0.18 eV from measured ones on average, or 21% of their mean depth. Any that it didn't find in the gap (5) count as at its edge. The tests of the method as it's run here weren't blind: the calculation, and our rules for which values count, were refined after results on those cases had been seen, though nothing was fitted to them."}, "values": {"host_band_gap_eV": 1.37, "stable_charges": [1, 0, -2], "further_charges_may_be_stable": true, "transition_levels": [{"charges": "+1/0", "above_valence_band_eV": 0.59, "below_conduction_band_eV": 0.77}, {"charges": "0/-2", "above_valence_band_eV": 1.35, "below_conduction_band_eV": 0.01}], "capture_of_a_carrier": {"check_of_the_relaxation_energy": {"method": "r²SCAN+rVV10 in VASP, on its own structures, corrected for each cell's size", "in_the_first_supercell_at_one_k_point_eV": 0.15, "in_96_atoms_with_four_k_points_eV": 0.07, "note": "If the defect's level is nearly degenerate, those four can hide a real Jahn–Teller distortion, and that cell's value may itself be too low."}, "doubt": "In r²SCAN+rVV10 a larger supercell with four k-points makes the relaxation energy 53% lower. If the defect's level is nearly degenerate, those four can hide a real Jahn–Teller distortion, and that cell's value may itself be too low. Neither cell's value is known to be right. This capture's own is the first cell's, so it and the distance, Huang–Rhys factor, barrier and emission that go with it can't be trusted. The zero-phonon line doesn't depend on it.", "charge_before": 1, "captures": "electron", "zero_phonon_line_eV": 0.77, "relaxation_energy_eV": 0.17, "mean_phonon_energy_meV": 22, "huang_rhys_factor": null, "classical_barrier_to_nonradiative_capture_eV": null, "emission_peak_if_radiative_eV": null, "emission_width_at_300_K_eV": null}}}, "DD-RSH-CAM": {"method": {"name": "DD-RSH-CAM supercell at one k-point, with the atoms relaxed from where r²SCAN+rVV10 left them after a search in PBEsol, and corrected for its size, with r²SCAN+rVV10's changes of energy in a larger supercell of 96 atoms at four k-points", "program": "Our DFT code, after the semilocal runs in VASP 6.6.1, with our own scripts for the search, the relaxations and the size correction", "known_error": "As it's run here, against 42 measured levels of 3d metals on a site (19 in Si or Ge), this method was 0.23 eV off on average, or 19% of the gap (89% at worst), where guessing mid-gap is 24% off. Any that it didn't find in the gap (7) count as at its edge. That missed our pass mark, since it often mistook the change from one guest to another. It gave no value for 3 more. As it's run here, 27 levels of 3d metals were 0.44 eV from measured ones on average, or 51% of their mean depth. We count that as a miss. Any that it didn't find in the gap (7) count as at its edge. It gave no value for 3 more, which may be the harder ones. The tests of the method as it's run here weren't blind: the calculation, and our rules for which values count, were refined after results on those cases had been seen, though nothing was fitted to them."}, "values": {"host_band_gap_eV": 1.31, "stable_charges": [1, 0], "transition_levels": [{"charges": "+1/0", "above_valence_band_eV": 0.52, "below_conduction_band_eV": 0.79}], "capture_of_a_carrier": {"check_of_the_relaxation_energy": {"method": "r²SCAN+rVV10 in VASP, on its own structures, corrected for each cell's size", "in_the_first_supercell_at_one_k_point_eV": 0.15, "in_96_atoms_with_four_k_points_eV": 0.07, "note": "If the defect's level is nearly degenerate, those four can hide a real Jahn–Teller distortion, and that cell's value may itself be too low."}, "doubt": "In r²SCAN+rVV10 a larger supercell with four k-points makes the relaxation energy 53% lower. If the defect's level is nearly degenerate, those four can hide a real Jahn–Teller distortion, and that cell's value may itself be too low. Neither cell's value is known to be right. This capture's own is the first cell's, so it and the distance, Huang–Rhys factor, barrier and emission that go with it can't be trusted. The zero-phonon line doesn't depend on it.", "charge_before": 1, "captures": "electron", "zero_phonon_line_eV": 0.79, "relaxation_energy_eV": 0.18, "mean_phonon_energy_meV": 22, "huang_rhys_factor": null, "classical_barrier_to_nonradiative_capture_eV": null, "emission_peak_if_radiative_eV": null, "emission_width_at_300_K_eV": null}, "further_charges_may_be_stable": true}}}, "formation_energy_from_the_elements_in_mid_gap": {"about": "The guest comes from its element at 0 K, and any atom that it replaces returns to its own, so no compound limits their chemical potentials. The Fermi level is in the middle of HSE06's gap, and each method has its own lowest charge there. The elements have r²SCAN's structures and magnetic orders in each method, but for weak moments and moves worth under 0.05 eV, and any change that r²SCAN found in a larger supercell is added in each. Unless it's noted otherwise, the r²SCAN and rev-vdW-DF2 values are VASP's, shifted by our DFT code's difference from it on single points in r²SCAN. The HSE06 value comes from the same code and supercells as its levels, with no dispersion forces. The rev-vdW-DF2 value comes from single points in VASP on r²SCAN's structures and spins, at each charge within 0.5 eV of the lowest in r²SCAN. HSE06's and rev-vdW-DF2's formation energies haven't been checked against measurements. The charge in mid-gap is 0 in r²SCAN+rVV10, 0 in HSE06, +1 in rev-vdW-DF2. HSE06's value rests on elemental Ti, and a hybrid is poorly suited to a metal with partly filled d bands.", "r²SCAN+rVV10": {"program": "VASP, shifted towards our DFT code", "charge": 0, "energy_eV": -0.95}, "HSE06": {"program": "our DFT code", "charge": 0, "energy_eV": -1.3, "by_charge_with_fermi_level_at_valence_band_top_eV": {"+1": -1.9, "0": -1.3, "−2": 1.4}}, "rev-vdW-DF2": {"program": "VASP, shifted towards our DFT code", "charge": 1, "energy_eV": -0.4}, "agreement": {"on_the_sign": "they agree", "spread_eV": 0.9, "spread_as_percent_of_the_mean_size": 102}}, "explaining_quantities": {"about": "These are for the first supercell, and the charges that came out stable, except those whose energy is only an estimate. Each functional relaxes from the last one's structure, and stops once it's predicted to gain under 8 meV more (16 in r²SCAN, after its first step), so distances may be a few hundredths of an Å off its own minimum, or still the last one's. One k-point can split bonds that should be equal, by as much as 6% for a soft centre in a narrow gap, and so a splitting of that size doesn't show a real distortion. A guest's move off its site may be false too. Orbitals are Kohn–Sham ones at the supercell's one k-point, which misses the band edges, and count from that functional's own valence-band top with no correction for the cell's charge, so they aren't transition levels. The nearest atoms needn't all be bonded.", "host_band_edges_on_r²SCAN+rVV10's_structure_with_the_mean_potentials_aligned": {"r²SCAN+rVV10": {"valence_band_top_eV": 0.0, "conduction_band_bottom_eV": 1.02}, "HSE06": {"valence_band_top_eV": -0.15, "conduction_band_bottom_eV": 1.21}}, "host_static_permittivity_in_r²SCAN_principal_values": [16.9, 17.6, 22.3], "r²SCAN+rVV10": {"moments_and_shares": "within VASP's atomic spheres", "nearest_atoms_of_the_replaced_atom_Å": {"Se": [2.55]}, "by_charge": {"+2": {"nearest_atoms_Å": {"Se": [2.53, 2.57, 2.7]}, "guest_off_its_site_Å": 0.73, "largest_move_of_a_host_atom_Å": 0.54, "the_cell's_moment_μB": 0, "highest_filled_orbital": {"eV": -0.22, "percent_on_the_guest": 3}, "lowest_empty_orbital": {"eV": 0.62, "percent_on_the_guest": 76}}, "+1": {"nearest_atoms_Å": {"Se": [2.61, 2.88], "Ge": [3.02, 3.13]}, "guest_off_its_site_Å": 0.49, "largest_move_of_a_host_atom_Å": 0.4, "the_cell's_moment_μB": 1, "moment_on_the_guest_μB": 0.95, "highest_filled_orbital": {"eV": -0.12, "percent_on_the_guest": 64}, "lowest_empty_orbital": {"eV": 0.67, "percent_on_the_guest": 77}}, "0": {"nearest_atoms_Å": {"Se": [2.69, 2.81], "Ge": [3.0, 3.0]}, "guest_off_its_site_Å": 0.63, "largest_move_of_a_host_atom_Å": 0.49, "the_cell's_moment_μB": 2, "moment_on_the_guest_μB": 1.47, "highest_filled_orbital": {"eV": 0.47, "percent_on_the_guest": 79}, "lowest_empty_orbital": {"eV": 1.19, "percent_on_the_guest": 62}}, "-1": {"is_settled": false, "nearest_atoms_Å": {"Se": [2.64, 2.69, 2.74], "Ge": [2.8, 2.83]}, "guest_off_its_site_Å": 0.82, "largest_move_of_a_host_atom_Å": 0.63, "the_cell's_moment_μB": 3, "moment_on_the_guest_μB": 1.6, "highest_filled_orbital": {"eV": 0.72, "percent_on_the_guest": 70}, "lowest_empty_orbital": {"eV": 1.3, "percent_on_the_guest": 12}}, "-2": {"nearest_atoms_Å": {"Se": [2.61, 2.7, 2.75], "Ge": [2.61]}, "guest_off_its_site_Å": 0.82, "largest_move_of_a_host_atom_Å": 0.62, "the_cell's_moment_μB": 2, "moment_on_the_guest_μB": 1.27, "highest_filled_orbital": {"eV": 0.5, "percent_on_the_guest": 64}, "lowest_empty_orbital": {"eV": 1.27, "percent_on_the_guest": 15}}}}, "HSE06": {"moments_and_shares": "Hirshfeld's and Voronoi's, in our DFT code", "nearest_atoms_of_the_replaced_atom_Å": {"Se": [2.53, 2.55]}, "by_charge": {"+1": {"nearest_atoms_Å": {"Se": [2.6, 2.85], "Ge": [3.03, 3.15]}, "guest_off_its_site_Å": 0.5, "largest_move_of_a_host_atom_Å": 0.43, "the_cell's_moment_μB": 1, "moment_on_the_guest_μB": 0.99, "highest_filled_orbital": {"eV": -0.24, "percent_on_the_guest": 2}, "lowest_empty_orbital": {"eV": 1.3, "percent_on_the_guest": 51}}, "0": {"nearest_atoms_Å": {"Se": [2.64, 2.7, 2.82], "Ge": [3.03, 3.05]}, "guest_off_its_site_Å": 0.63, "largest_move_of_a_host_atom_Å": 0.47, "the_cell's_moment_μB": 2, "moment_on_the_guest_μB": 1.67, "highest_filled_orbital": {"eV": 0.05, "percent_on_the_guest": 59}, "lowest_empty_orbital": {"eV": 1.76, "percent_on_the_guest": 6}}, "-2": {"nearest_atoms_Å": {"Se": [2.69, 2.76], "Ge": [2.64, 2.68]}, "guest_off_its_site_Å": 0.8, "largest_move_of_a_host_atom_Å": 0.63, "the_cell's_moment_μB": 2, "moment_on_the_guest_μB": 1.49, "highest_filled_orbital": {"eV": 0.37, "percent_on_the_guest": 7}, "lowest_empty_orbital": {"eV": 1.68, "percent_on_the_guest": 6}}}}, "DD-RSH-CAM": {"moments_and_shares": "Hirshfeld's and Voronoi's, in our DFT code", "by_charge": {"+1": {"nearest_atoms_Å": {"Se": [2.6, 2.6, 2.84], "Ge": [3.04, 3.14]}, "guest_off_its_site_Å": 0.5, "largest_move_of_a_host_atom_Å": 0.43, "the_cell's_moment_μB": 1, "moment_on_the_guest_μB": 1.02, "highest_filled_orbital": {"eV": -0.22, "percent_on_the_guest": 2}, "lowest_empty_orbital": {"eV": 1.39, "percent_on_the_guest": 41}}, "0": {"nearest_atoms_Å": {"Se": [2.66, 2.72, 2.84], "Ge": [3.05, 3.06]}, "guest_off_its_site_Å": 0.62, "largest_move_of_a_host_atom_Å": 0.44, "the_cell's_moment_μB": 2, "moment_on_the_guest_μB": 1.73, "highest_filled_orbital": {"eV": -0.11, "percent_on_the_guest": 6}, "lowest_empty_orbital": {"eV": 1.71, "percent_on_the_guest": 3}}}}}, "structure": {"host": {"relaxed_in": "r²SCAN+rVV10", "relaxed_by": "our DFT code", "cell": {"a": 10.967, "b": 3.797, "c": 4.549}, "sites": [["Ge", "4c", 0.1245, 0.25, 0.1161], ["Se", "4c", 0.3517, 0.25, 0.9891]], "starting_structure": "a measured one from the Crystallography Open Database"}, "defect_in_r²SCAN+rVV10": {"supercell_vectors_Å": [[0.0, -3.797, -9.098], [0.0, -11.391, 0.0], [-10.967, 0.0, -4.549]], "the_16_nearest_atoms_from_the_guest_by_charge_Å": {"+2": [["Se", 2.38, -0.01, -0.05], ["Se", -0.21, 1.74, 1.82], ["Se", -0.19, -1.76, 1.86], ["Se", -0.2, -1.79, -1.92], ["Se", -0.13, 1.8, -2.01], ["Ge", 2.36, -1.98, -1.75], ["Ge", 2.46, 2.0, -1.71], ["Ge", -3.21, 1.78, -0.34], ["Ge", -0.64, -0.02, -3.77], ["Ge", -3.25, -2.04, -0.29], ["Ge", -0.37, -3.86, 0.42], ["Ge", -0.35, 3.87, 0.39], ["Se", -3.42, -0.15, -2.03], ["Ge", 2.13, 1.86, 2.88], ["Ge", 2.19, -1.81, 2.96], ["Se", -3.53, -0.09, 2.35]], "+1": [["Se", 0.67, 1.91, 1.53], ["Se", 0.64, -1.95, 1.58], ["Se", 2.54, -0.04, -0.6], ["Se", -2.35, -0.11, 1.67], ["Ge", -2.2, 1.65, -1.24], ["Ge", -2.15, -1.92, -1.22], ["Se", 0.74, 1.85, -2.9], ["Se", 0.76, -1.91, -2.92], ["Ge", 0.47, 3.84, -0.09], ["Ge", 0.42, -3.89, -0.05], ["Se", -2.61, -0.14, -2.96], ["Ge", 3.16, 1.87, 2.17], ["Ge", 3.14, -1.88, 2.2], ["Ge", 3.21, 1.83, -2.23], ["Ge", 3.21, -1.86, -2.23], ["Ge", -2.14, 1.83, 3.38]], "0": [["Se", 0.83, 1.97, 1.52], ["Se", 0.81, -1.95, 1.57], ["Se", 2.59, 0.0, -0.75], ["Se", -2.26, -0.04, 1.66], ["Ge", -2.05, 1.77, -1.3], ["Ge", -1.98, -1.84, -1.32], ["Se", 0.89, 1.91, -3.11], ["Se", 0.91, -1.88, -3.15], ["Ge", 0.51, -3.79, -0.11], ["Ge", 0.57, 3.82, -0.15], ["Se", -2.48, -0.04, -3.04], ["Ge", 3.31, -1.86, 2.03], ["Ge", 3.3, 1.92, 2.03], ["Ge", -2.01, 1.9, 3.35], ["Ge", 0.6, 0.0, 4.31], ["Ge", -1.94, -1.99, 3.35]], "-1, not settled": [["Se", 0.93, 1.99, 1.44], ["Se", 0.95, -1.98, 1.48], ["Se", -2.13, -0.03, 1.65], ["Se", 2.61, -0.02, -0.86], ["Ge", -1.75, -1.69, -1.39], ["Ge", -1.81, 1.69, -1.37], ["Ge", 0.62, -3.78, -0.23], ["Ge", 0.68, 3.81, -0.26], ["Se", 1.05, 1.91, -3.28], ["Se", -2.36, 0.0, -3.19], ["Se", 1.08, -1.92, -3.35], ["Ge", 0.82, -0.02, 4.09], ["Ge", -1.93, 1.93, 3.31], ["Ge", -1.89, -1.96, 3.38], ["Ge", 3.44, 1.92, 1.84], ["Ge", 3.47, -1.88, 1.83]], "-2": [["Se", 0.88, 2.02, 1.35], ["Se", 0.89, -2.02, 1.38], ["Ge", -1.71, -1.4, -1.38], ["Ge", -1.72, 1.41, -1.41], ["Se", 2.52, -0.02, -0.97], ["Se", -2.2, -0.08, 1.64], ["Ge", 0.42, -3.79, -0.36], ["Ge", 0.5, 3.82, -0.38], ["Ge", 0.78, 0.01, 3.92], ["Se", 1.0, 1.91, -3.45], ["Se", 1.0, -1.91, -3.51], ["Se", -2.31, -0.03, -3.42], ["Ge", -2.03, 1.88, 3.21], ["Ge", 3.42, -1.88, 1.66], ["Ge", 3.4, 1.93, 1.7], ["Ge", -2.11, -1.99, 3.56]]}}}, "notes": {"on all the methods": ["Charges from +2 to −3 were calculated, in a supercell of 48 atoms whose images lie 9.9 Å apart. There, at one mean-value k-point, away from Γ, VASP relaxed 105 defect structures with PBEsol, and then, with r²SCAN+rVV10, the best at each charge that the defect held. A relaxation stops, often at its first step in the second functional, once it is predicted to gain under 4 meV more in the first or 8 meV in the second (16 after its first step), and that gain is counted. One that runs out of steps may have up to 50 meV left. The size correction (after Kumagai and Oba) uses a static permittivity of 17 to 22 by axis. Of the structures in PBEsol, 64 began from random distortions, at charges of +2, +1, 0, −1, −2 and −3, and eight of these came to no usable end. Where PBEsol left other forms near the best there, the lowest few were relaxed in r²SCAN+rVV10 too. Last, seven in PBEsol began from the best structure of a nearby charge. That stage, with its finds carried to nearby charges, lowered the first supercell's own state by 0.12 eV at +2. Since the first supercell's size can decide between close structures, six more of them, at charges of +2, +1 and 0, were relaxed in r²SCAN+rVV10 in a larger one too. No clearly lower state came of that.", "Only the nearest neighbours are listed, so longer bonds may be left out.", "Every value leaves out spin–orbit coupling, which in r²SCAN+rVV10 narrows the host's gap by 0.02 eV (2%).", "The host was relaxed with its symmetry kept. On a coarser k-mesh that both codes took, VASP's gap with the supercell's PAW files differs from our DFT code's in HSE06 by −0.004 eV (−0.3%), and in DD-RSH-CAM by +0.037 eV (+2.8%).", "DD-RSH-CAM's share of exact exchange comes from the electronic permittivity in r²SCAN, and wasn't made self-consistent. Fitted to the screening in the random-phase approximation on r²SCAN's bands, its inverse range is 1.23 Å⁻¹.", "The search can still miss a lower structure. In 91 settled defects of a random sample, twelve further random starting structures at each charge that they held lowered the least energy at some Fermi level by over 0.1 eV in 11, in r²SCAN's first supercell. The median of those falls was 0.4 eV (17% of the gap), and the largest 1.9 eV. Counting unstable charges too, 27 of 424 states fell by over 0.1 eV. This record's values include no such further random structures.", "At a charge of +2, the stage with random starts replaced the search's earlier state, for a gain of under 0.5 eV. That earlier state may not have gone on to any larger supercell or hybrid, where it could be the lower. ", "To scale any error here, 0.1 eV is 7.4% of this crystal's gap in HSE06. The tests and other runs of ours that the methods' notes cite mostly used earlier builds of the programs."], "on r²SCAN+rVV10": ["Aligned by the mean electrostatic potential, HSE06's valence-band top lies 0.15 eV below r²SCAN+rVV10's, and its conduction-band bottom 0.19 eV above r²SCAN+rVV10's, whose gap is 1.02 eV with the supercell's settings. Unless it is said below, a deep level stays put while those edges move, so its depth changes by that edge's shift.", "With r²SCAN+rVV10, VASP also relaxed the states that are stable or nearly so in a larger supercell, of 96 atoms whose images lie 14.2 Å apart, and corrected them likewise. That changed their energies by +0.08 eV at +2, +0.20 eV at +1, +0.24 eV at 0, +0.22 eV at −1 and +0.43 eV at −2. In that cell they and the perfect crystal were last relaxed with four k-points in place of one, which by itself changed their energies by up to 0.04 eV. The results include those changes, while the structures and the relaxation that follows a capture are the first cell's. Any other charge takes the change of the nearest one that was repeated. Counting from the valence-band top, the first cell alone gave (+2/+1) at 0.06 eV; (+1/0) at 0.59 eV; (0/−2) at 1.11 eV. A still larger cell might move (+2/+1), (−1/−2) and the formation energy by up to as much again, either way.", "These energies put the crystal 12 meV per atom above its competing phases of other formulas, which is within the functional's error, so it is taken as level with them, which narrows the chemical potentials' range or fixes them.", "At a charge of +1 the defect can capture an electron from the conduction-band bottom, which frees 0.73 eV. The atoms then move, by 4.6 amu^½ Å in mass-weighted distance, and give 0.15 eV to phonons. Of that relaxation, 0.05 eV is the correction for the cell's size, mostly for the ions' polarisation beyond it. The motion and its forces are only those within the cell. By the forces that set off that motion, the phonons' mean energy is 19 meV. Any error in HSE06's gap passes into these energies. This isn't the light of a transition within Ti's own d or f shells, which wasn't calculated. In our tests of an earlier version of this method in GaN, emission peaks were 0.15 to 0.9 eV too low, or 4 to 26% of its gap. In r²SCAN+rVV10 a larger supercell with four k-points makes the relaxation energy 53% lower. If the defect's level is nearly degenerate, those four can hide a real Jahn–Teller distortion, and that cell's value may itself be too low. Neither cell's value is known to be right. This capture's own is the first cell's, so it and the distance, Huang–Rhys factor, barrier and emission that go with it can't be trusted. The zero-phonon line doesn't depend on it.", "Where Ti has a partly filled d or f shell, its levels are less sure, since r²SCAN misplaces such a shell. The spin isn't settled, since in the first supercell, with one unpaired electron the charge of −1 lies only about 0.03 eV higher than with three. That near the valence-band top, and at so high a charge, (+2/+1) may not lie in the gap at all, given the error of the correction for the cell's size. That near the conduction-band bottom, and at so high a charge, (−1/−2) may not lie in the gap at all, given the error of the correction for the cell's size. The search stops at a charge of −3, though the defect may have room for more electrons. So a level may be missing, and the formation energy too high where the Fermi level is high. Runs beyond it were made, but some didn't settle or moved atoms too far out for this cell.", "At a charge of −3, where it isn't stable, the last carriers may be the band's own, which only so small a cell holds near the defect. The level (0/−1) lies inside r²SCAN's own conduction band, and would leave the gap if it moved with that edge to HSE06's. The level (−1/−2) lies inside r²SCAN's own conduction band, and would leave the gap if it moved with that edge to HSE06's. The charge −1 is stable by only 0.04 eV, which is within this method's error, so it may not be stable at all.", "The chemical potentials rest on energies at 0 K in r²SCAN+rVV10, by our DFT code, of the elements, the host and any competing phases, each relaxed within its symmetry and searched for lower magnetic states in small cells. Those phases were picked from lists of known and predicted crystals by earlier calculations and learned potentials' estimates, so one may have been missed. Unmeasured cells that seem to be only the host with a little of the guest weren't counted."], "on HSE06": ["Our DFT code then relaxed the perfect cell and seven of the defect's structures in HSE06, on the same lattice but without dispersion forces. The perfect cell's atoms moved by up to 0.01 Å, which gained 0.01 eV, and the defect's structures were given the same moves beforehand. The valence-band top and the gap of 1.37 eV are HSE06's by our DFT code for the crystal's own cell, whose atoms were relaxed likewise, but on a k-mesh and with its symmetry kept. That widened the gap by 0.01 eV.", "At each structure's end our DFT code searched for a lower electronic state, with the net spin free. The atoms were held in that search, so it can miss a state that is lower only once they have moved. For the states that count it found none more than 0.03 eV lower.", "With r²SCAN+rVV10, VASP also relaxed the states that are stable or nearly so in a larger supercell, of 96 atoms whose images lie 14.2 Å apart, and corrected them likewise. That changed their energies by +0.08 eV at +2, +0.20 eV at +1, +0.24 eV at 0, +0.22 eV at −1 and +0.43 eV at −2. In that cell they and the perfect crystal were last relaxed with four k-points in place of one, which by itself changed their energies by up to 0.04 eV. HSE06 wasn't run in that cell, and its energies at those charges are given the same changes. A still larger cell might move a level by up to as much again, either way. Any other charge takes the change of the nearest one that was repeated.", "As the Fermi level rises through the gap, the defect's charge goes from +1 to 0, then −2. (+1/0) lies 0.59 eV above the valence-band top and 0.77 eV below the conduction-band bottom. (0/−2) lies 1.35 eV above the valence-band top and 0.01 eV below the conduction-band bottom. It takes more than one electron at once, but there the charge −1 lies 0.08 eV higher, so near that a negative U isn't shown.", "Counting from the valence-band top, the study from r²SCAN+rVV10's energies, in HSE06's gap of 1.36 eV on r²SCAN's structure, has (+2/+1) at 0.18 eV; (+1/0) at 0.63 eV; (0/−1) at 1.17 eV; (−1/−2) at 1.24 eV.", "At a charge of +2 it can rearrange, but the best such structure that was found misses being stable by 0.11 eV where it comes nearest: it has 5 Se at 2.33 to 2.68 Å, where Ge had 3 Se at 2.55 Å, and lies 0.8 Å off the site.", "The defect's own relaxation in HSE06 gained 0.03 eV at +2, 0.03 eV at +1, 0.01 eV at 0, 0.03 eV at −1, 0.03 eV at −2 and 0.03 eV at −3.", "At a charge of +1 the defect can capture an electron from the conduction-band bottom, which frees 0.77 eV. The atoms then move, by 4.0 amu^½ Å in mass-weighted distance, and give 0.17 eV to phonons. Of that relaxation, 0.05 eV is the correction for the cell's size, mostly for the ions' polarisation beyond it. The motion and its forces are only those within the cell. By the forces that set off that motion, the phonons' mean energy is 22 meV. Any error in HSE06's gap passes into these energies. This isn't the light of a transition within Ti's own d or f shells, which wasn't calculated. This hybrid's light, as it's calculated here, wasn't checked against measurement. In r²SCAN+rVV10 a larger supercell with four k-points makes the relaxation energy 53% lower. If the defect's level is nearly degenerate, those four can hide a real Jahn–Teller distortion, and that cell's value may itself be too low. Neither cell's value is known to be right. This capture's own is the first cell's, so it and the distance, Huang–Rhys factor, barrier and emission that go with it can't be trusted. The zero-phonon line doesn't depend on it.", "Where Ti has a partly filled d or f shell, its levels are less sure, since its starting structures and spins come from semilocal functionals, and a hybrid too can misplace such a shell. That near the conduction-band bottom, and at so high a charge, (0/−2) may not lie in the gap at all, given the error of the correction for the cell's size. The search stops at a charge of −3, though the defect may have room for more electrons. So a level may be missing where the Fermi level is high. Runs beyond it were made, but some didn't settle or moved atoms too far out for this cell."], "on DD-RSH-CAM": ["Our DFT code then relaxed the perfect cell and seven of the defect's structures in DD-RSH-CAM, on the same lattice but without dispersion forces. The perfect cell's atoms moved by up to 0.01 Å, which gained 0.01 eV, and the defect's structures were given the same moves beforehand. The valence-band top and the gap of 1.31 eV are DD-RSH-CAM's by our DFT code for the crystal's own cell, whose atoms were relaxed likewise, but on a k-mesh and with its symmetry kept. That hardly changed the gap. DD-RSH-CAM's share of exact exchange falls from 100% at short range to 8% at long range, which is the inverse of the crystal's electronic permittivity, and is half way between at 0.4 Å.", "At each structure's end our DFT code searched for a lower electronic state, with the net spin free. The atoms were held in that search, so it can miss a state that is lower only once they have moved. For the states that count it found none more than 0.03 eV lower.", "With r²SCAN+rVV10, VASP also relaxed the states that are stable or nearly so in a larger supercell, of 96 atoms whose images lie 14.2 Å apart, and corrected them likewise. That changed their energies by +0.08 eV at +2, +0.20 eV at +1, +0.24 eV at 0, +0.22 eV at −1 and +0.43 eV at −2. In that cell they and the perfect crystal were last relaxed with four k-points in place of one, which by itself changed their energies by up to 0.04 eV. DD-RSH-CAM wasn't run in that cell, and its energies at those charges are given the same changes. A still larger cell might move a level by up to as much again, either way. Any other charge takes the change of the nearest one that was repeated.", "As the Fermi level rises through the gap, the defect's charge goes from +1 to 0. (+1/0) lies 0.52 eV above the valence-band top and 0.79 eV below the conduction-band bottom. No negative state was found to be stable in the gap (though the crossing (0/−1) lies only 0.16 eV inside the conduction band).", "Counting from the valence-band top, the study from r²SCAN+rVV10's energies, in HSE06's gap of 1.4 eV, has (+2/+1) at 0.18 eV; (+1/0) at 0.63 eV; (0/−1) at 1.17 eV; (−1/−2) at 1.24 eV. That puts (+2/+1) 1.17 eV, (+1/0) 0.73 eV, (0/−1) 0.19 eV and (−1/−2) 0.11 eV below HSE06's conduction-band bottom.", "In DD-RSH-CAM some of the charge is in a band at a charge of −3, so that state is left out.", "The defect's own relaxation in DD-RSH-CAM gained 0.03 eV at +2, 0.03 eV at +1, 0.03 eV at 0, 0.08 eV at −1 and 0.06 eV at −2.", "At a charge of +1 the defect can capture an electron from the conduction-band bottom, which frees 0.79 eV. The atoms then move, by 4.1 amu^½ Å in mass-weighted distance, and give 0.18 eV to phonons. Of that relaxation, 0.05 eV is the correction for the cell's size, mostly for the ions' polarisation beyond it. The motion and its forces are only those within the cell. By the forces that set off that motion, the phonons' mean energy is 22 meV. Any error in DD-RSH-CAM's gap passes into these energies. This isn't the light of a transition within Ti's own d or f shells, which wasn't calculated. This hybrid's light, as it's calculated here, wasn't checked against measurement. In r²SCAN+rVV10 a larger supercell with four k-points makes the relaxation energy 53% lower. If the defect's level is nearly degenerate, those four can hide a real Jahn–Teller distortion, and that cell's value may itself be too low. Neither cell's value is known to be right. This capture's own is the first cell's, so it and the distance, Huang–Rhys factor, barrier and emission that go with it can't be trusted. The zero-phonon line doesn't depend on it.", "Where Ti has a partly filled d or f shell, its levels are less sure, since its starting structures and spins come from semilocal functionals, and a hybrid too can misplace such a shell.", "The search was cut short on the side of more negative charges, so one that isn't counted may be stable near the conduction band."]}, "run_times": ["HSE06 single point, with a search for lower states, in our DFT code, 2 runs (48 atoms): 153 to 981 s each on 8 vCPUs (AMD EPYC, Intel Xeon).", "HSE06 relaxation, with a search for lower states, in our DFT code, 8 runs (48 atoms): 397 to 1,431 s each on 8 vCPUs (AMD EPYC, Intel Xeon).", "HSE06 band edges of the host in our DFT code, 2 runs (8 atoms): 10 to 13 s each on 16 vCPUs (AMD EPYC).", "HSE06 relaxation of the host's own cell in our DFT code (8 atoms): 38 s on 8 vCPUs (Intel Xeon).", "DD-RSH-CAM single point, with a search for lower states, in our DFT code, 2 runs (48 atoms): 207 to 462 s each on 8 vCPUs (AMD EPYC).", "DD-RSH-CAM relaxation, with a search for lower states, in our DFT code, 8 runs (48 atoms): 141 to 4,884 s each on 8 vCPUs (AMD EPYC, Intel Xeon).", "DD-RSH-CAM band edges of the host in our DFT code, 2 runs (8 atoms): 14 to 18 s each on 16 vCPUs (AMD EPYC).", "DD-RSH-CAM relaxation of the host's own cell in our DFT code (8 atoms): 96 s on 8 vCPUs (Intel Xeon).", "HSE06 single point of a reference in our DFT code, 2 runs (2 atoms): 20 to 21 s each on 8 vCPUs (AMD EPYC).", "r²SCAN+rVV10 single point, with a search for lower states, in our DFT code, 6 runs (48 atoms): 36 to 368 s each on 8 vCPUs (AMD EPYC, Intel Xeon).", "r²SCAN+rVV10 single point of a reference in our DFT code, 2 runs (2 atoms): 3 to 7 s each on 8 vCPUs (AMD EPYC).", "G₀W₀ of the host in our DFT code (8 atoms): 31 s on 16 vCPUs (Intel Xeon).", "G₀W₀ of a doped supercell in our DFT code (48 atoms): 159 s on 16 vCPUs (Intel Xeon)."]}